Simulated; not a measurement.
{"formula": "Ti2TaPd", "space_group": "P4/mmm", "property": "plasma frequency and Fermi velocity", "method": {"name": "r²SCAN", "program": "The DFT code and BoltzTraP2 26.3.1", "known_error": "In our tests on 28 metals, its plasma frequencies missed the measured ones by 13% in the median and were mostly too high, most of all in the magnets Fe and FeSn, at 1.7 and 2.6 times the measured."}, "notes": ["BoltzTraP2 interpolated the bands from 288 irreducible k-points. The sums over the Fermi surface are at 300 K, without spin–orbit coupling. The plasma frequency is Drude's, unscreened. All electrons are taken to have one mean free path λ, which isn't calculated. Correlations that make electrons heavier are left out."], "structure": {"cell": {"a": 3.164, "c": 6.554}, "sites": [["Ti", "2g", 0, 0, 0.2541], ["Ta", "1c", 0.5, 0.5, 0], ["Pd", "1d", 0.5, 0.5, 0.5]], "relaxed_in": "r²SCAN", "starting_structure": "a calculated one from the Alexandria database"}, "values": {"plasma_frequency_eV": 5.25, "rms_fermi_velocity_1e5_m_per_s": 4.62, "resistivity_times_mean_free_path_1e-16_ohm_m2": 8.61, "lowest_plasma_frequency_eV": 3.77, "highest_plasma_frequency_eV": 5.85, "resistivity_times_mean_free_path_along_best_axis_1e-16_ohm_m2": 7.13, "resistivity_times_mean_free_path_along_worst_axis_1e-16_ohm_m2": 14.7}, "ground_state": {"method": "r²SCAN", "program": "dft", "energy_above_hull_meV_per_atom": 25, "magnetic_order": "none"}, "notes_on_the_results": {"notes": ["The plasma frequency is 5.85 eV in the ab plane and 3.77 along c, with a root mean square of 5.25. On their own k-mesh, these sums have 0.81 states per eV and atom at the Fermi level.", "The resistivity times λ is 7.13 × 10⁻¹⁶ Ω m² in the ab plane and 14.7 along c, with a harmonic mean of 8.61."]}, "run_times": {"this_property": ["r²SCAN single point with band energies, 3 runs (4 atoms, 648 k-points): from 8 s (bands at 126 k-points) to 10 s (bands at 320 k-points) on 4 vCPUs (AMD EPYC), summing to 28 s.", "BoltzTraP2, band interpolation and Boltzmann transport, 2 runs (4 atoms, 5 bands): 5 s (126 irreducible k-points) and 5 s (288 irreducible k-points) on 4 vCPUs (AMD EPYC).", "Together these used 2.5 vCPU-minutes."]}}